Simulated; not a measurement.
{"material": "amorphous La₂O₃", "defect": "Zn in place of La", "method": "These results are calculated by density functional theory, in the hybrid HSE06 unless a key names another functional. The film is modelled by 6 periodic cells, with no surface, which were chosen from 9 for a low energy and a wide gap. First the learned potential PET-MAD-S 1.6 quenched them from the melt at about 400 K/ps, with springs to keep hot anions from pairing. r²SCAN then aged each by keeping whichever of over 100 local disturbances lowered it, and r²SCAN+rVV10 relaxed it to zero stress. Plain r²SCAN then relaxed its atoms once more. Each site is a random La atom of a cell. The film only relaxes about the defect, and isn't melted or annealed with it, so an impurity that was there during growth may be bonded otherwise. Our plane-wave PAW DFT code relaxed each charge at fixed volume and spin, first in r²SCAN (500 eV) from distorted starts and from the neighbouring charges' structures, and then in HSE06 (450 eV) from the best of those, at Γ. Spin–orbit coupling and zero-point motion are left out. Charged cells have Kumagai and Oba's correction, and vertical levels that of Gake et al., both in our own code, with the film's dielectric constants from perturbation theory in r²SCAN, at Γ in one to three of its cells.", "known_error": "In our tests, mostly on vacancies, H and main-group guests in oxides and nitrides, a site's thermodynamic level in HSE06 moved by 0.05 eV in VASP at the same structures (root mean square), by 0.2 in a cell four times as large, and by 0.2 with 60% more starts, which moved a mean of six sites by 0.1. Most hardly moved, and a few by 1 eV or more. Those starts moved HSE06's vertical levels by 0.4 eV, and formation energies in both HSE06 and r²SCAN by 0.2, apart from two sites in Si₃N₄. Where we compared them, HSE06's gaps of such cells lay from about 1.5 eV under measured ones (SiO₂ and AlN) to about 1 over (Nb₂O₅), so whether a level near an edge is in a real film's gap isn't settled.", "check_against_measurements": "In HSE06, eleven vertical levels in amorphous oxides were 0.9 eV from measured absorption, photoemission and detrapping energies (root mean square), which misses our bar of 0.6, though an absorption also has the attraction that these leave out. The error in a change was 1.2 eV, against 2.1 for predicting none. HSE06's thermodynamic levels in two silicate glasses failed against redox potentials in melts: under 80% of pairs were in order, and changes were worse than predicting none. A melt compensates each charge and these cells don't, and the errors follow the defect's charge, by about 1 eV for each unit.", "definitions": "A level is the Fermi level at which two relaxed charges are equal in energy, whatever barrier lies between them. A vertical level keeps the atoms of its first charge, and has no attraction between electron and hole. Each method's edges are its own highest filled and lowest empty levels of the same cell with nothing added. They can be tail states, and they and the film's own traps can lie on the miscoordinated atoms that a fast quench leaves. U is the level at which a charge gains an electron less that at which it loses one. It is given only at sites where every carrier is on or beside the defect, and the spin on the Zn changes in both steps with no bond between anions made or broken, so its mean needn't be the difference of the mean levels. A carrier counts as spread if under about half of it lies in a sphere of 15 atoms' volume. So small a cell can't hold a shallow, hydrogen-like state. A state with no unpaired electron is spin-restricted. Each method has its own state of each charge, which is the lowest that it found, except that one with a spread carrier has to be 0.7 eV lower to count, and one with a carrier trapped elsewhere 0.5 eV. Charges that weren't tried can be lower, as the film itself can trap further carriers. A bond is any contact within 0.45 Å of the covalent radii's sum that no third atom bridges at over 80°. Formation energies have the Fermi level at the method's own valence edge, and exchange atoms with hcp Zn and double hcp La. They leave out what the glass itself gained, where undoing the defect shows a gain. If the Zn held all the change, its formal valence would be the charge plus 3. An atom's spin or share is that in its Voronoi cell.", "charges_tried": ["0", "−1"], "site": "1 of 6", "place_angstrom": [4.23, 10.18, 3.52], "bonds_of_the_La_that_was_there_in_r2scan": "O at 2.31, O at 2.36, O at 2.41, O at 2.43, O at 2.54, O at 2.66, O at 2.79 Å", "the_host_cells_atoms_by_number_of_bonds_in_r2scan": {"La": {"5": 2, "6": 22, "7": 17, "8": 1}, "O": {"3": 2, "4": 44, "5": 15, "6": 2}}, "structure_before_relaxing_made_from_the_r2scan_host": {"lattice_angstrom": [[12.027, 0.23, 0.23], [0.225, 12.414, -0.317], [0.245, -0.328, 12.133]], "positions_angstrom": {"La1": [8.21, 11.82, 6.51], "La2": [6.06, 0.1, 10.28], "La3": [2.31, 11.12, 9.7], "La4": [5.82, 3.58, 11.82], "La5": [10.24, 11.91, 10.28], "La6": [8.06, 4.83, 2.61], "La7": [2.68, 5.59, 10.48], "La8": [1.64, 2.22, 10.28], "La9": [10.46, 7.85, 5.32], "La10": [8.44, 8.94, 8.68], "La11": [3.69, 0.41, 1.14], "La12": [8.68, 6.9, 11.78], "La13": [6.08, 7.59, 5.55], "La14": [1.89, 1.33, 4.78], "La15": [4.69, 2.47, 7.89], "La16": [1.86, 6.72, 3.96], "La17": [10.92, 2.04, 8.06], "La18": [7.89, 3.05, 5.91], "La19": [10.48, 9.98, 0.78], "La20": [12.02, 8.44, 9.94], "La21": [5.65, 0.74, 4.33], "La22": [10.21, 0.74, 4.25], "La23": [6.44, 10.21, 0.36], "La24": [6.69, 5.4, 8.74], "La25": [4.8, 11.11, 6.89], "La26": [12.77, 10.44, 3.64], "La27": [10.15, 3.08, 11.61], "La28": [5.02, 7.0, 1.94], "La29": [11.16, 4.2, 4.68], "La30": [8.05, 9.98, 3.64], "La31": [2.45, 8.18, 7.1], "La32": [12.13, 0.87, 1.32], "La33": [2.09, 3.74, 1.67], "La34": [11.43, 6.48, 1.63], "La35": [10.75, 5.68, 8.29], "La36": [7.64, 1.15, 1.41], "La37": [1.79, 4.49, 6.97], "La38": [4.96, 8.41, 9.93], "La39": [-0.36, 10.62, 6.63], "La40": [4.68, 4.27, 4.52], "La41": [2.13, 8.89, 0.52], "O42": [6.67, 15.31, 3.55], "O43": [10.18, 0.83, 12.66], "O44": [6.18, 3.08, 9.66], "O45": [8.02, 11.68, 11.45], "O46": [12.71, 5.19, 3.24], "O47": [3.74, 9.72, 8.36], "O48": [10.08, 10.51, 5.04], "O49": [8.19, 8.41, 5.53], "O50": [3.61, -0.27, 5.23], "O51": [4.93, 5.98, 10.16], "O52": [11.24, 11.61, 2.31], "O53": [4.13, 9.05, 5.65], "O54": [0.99, 9.72, 8.24], "O55": [7.79, 3.27, 0.75], "O56": [0.81, 8.76, 5.38], "O57": [8.37, 9.17, 1.33], "O58": [9.26, 3.05, 3.93], "O59": [9.66, 4.15, 6.99], "O60": [2.84, 3.67, 8.86], "O61": [6.36, 1.2, 6.61], "O62": [0.34, 0.31, 9.21], "O63": [3.15, 6.08, 5.79], "O64": [12.26, -0.14, 5.5], "O65": [0.18, 1.83, 3.12], "O66": [6.65, 5.93, 0.74], "O67": [6.82, 10.91, 8.23], "O68": [5.76, 1.3, 12.34], "O69": [12.46, 2.97, 6.36], "O70": [11.65, 3.73, 9.54], "O71": [9.92, 6.11, 3.69], "O72": [10.47, 8.05, 7.76], "O73": [12.19, 3.25, 0.33], "O74": [6.25, 5.93, 3.83], "O75": [5.4, -0.7, 2.39], "O76": [9.75, 11.13, 8.1], "O77": [3.37, 2.08, 2.91], "O78": [2.57, 8.07, 10.4], "O79": [2.37, 11.26, 1.96], "O80": [3.37, 2.91, 5.96], "O81": [1.17, 6.3, 8.57], "O82": [11.95, 6.03, 6.03], "O83": [6.0, 8.74, 3.21], "O84": [3.52, 5.35, 2.78], "O85": [7.18, 8.46, 10.69], "O86": [1.92, 6.2, 12.65], "O87": [3.96, 0.41, 8.9], "O88": [8.23, 12.45, 3.33], "O89": [9.57, 5.42, 0.74], "O90": [2.79, 8.46, 2.81], "O91": [9.47, 1.61, 9.86], "O92": [2.41, 12.83, 11.41], "O93": [6.44, 10.93, 5.06], "O94": [6.06, 4.38, 6.74], "O95": [6.32, 7.57, 7.95], "O96": [8.83, 6.16, 9.56], "O97": [11.71, 8.67, 2.54], "O98": [3.4, 3.55, 11.76], "O99": [4.47, 8.76, 0.38], "O100": [9.95, 9.49, 10.46], "O101": [0.57, 10.22, 11.31], "O102": [11.13, 7.52, 11.95], "O103": [4.73, -1.43, 11.38], "O104": [9.4, 1.2, 6.42], "Zn105": [4.23, 10.18, 3.52]}}, "gap_in_hse06_ev": 4.92, "gap_in_r2scan_ev": 3.86, "levels": [{"charges": "0/−1", "above_valence_edge_in_hse06_ev": 0.44, "below_conduction_edge_in_hse06_ev": 4.48, "above_valence_edge_in_r2scan_ev": 0.22, "notes_on_hse06": ["Here the spin changes on the atoms beside the Zn, and hardly on the Zn itself."]}], "vertical_levels": [{"from_charge": "0", "to_charge": "−1", "above_valence_edge_in_hse06_ev": 2.02, "below_conduction_edge_in_hse06_ev": 2.9}], "states_in_hse06": [{"charge": "0", "unpaired_electrons": 1, "carriers": "on or beside the defect", "lowest_of_the_charges_tried_at_fermi_levels": "below 0.44 eV", "formation_energy_in_r2scan_ev": 6.45, "bonds_of_the_added_Zn": "O at 1.95, O at 1.98, O at 2.01, O at 2.19 Å", "atoms_with_most_spin": [{"atom": "O53", "spin": 0.6, "from_the_added_atom_angstrom": 2.2, "bonds": "Zn at 2.19, La at 2.47, La at 2.49, La at 2.52 Å"}, {"atom": "O47", "spin": 0.31, "from_the_added_atom_angstrom": 4.2, "bonds": "La at 2.30, La at 2.36, La at 2.44, La at 2.66 Å"}], "other_minima": [{"uncorrected_energy_over_this_in_hse06_ev": -0.43, "unpaired_electrons": 1, "carriers": "some trapped elsewhere in the film"}], "unpaired_electrons_tried_in_either_method": [1], "starts": {"HSE06": 3, "r²SCAN": 10}, "largest_force_ev_per_angstrom": 0.018, "relaxed_positions_of_atoms_that_moved_over_0.15_angstrom": {"La1": [8.2, 11.93, 6.67], "La5": [10.16, 11.84, 10.4], "La13": [6.19, 7.45, 5.61], "La19": [10.54, 9.93, 0.96], "La21": [5.62, 0.56, 4.3], "La26": [13.06, 10.5, 3.65], "La28": [5.1, 7.08, 2.05], "La31": [2.22, 8.05, 7.14], "La41": [2.29, 8.92, 0.55], "O42": [6.55, 15.18, 3.56], "O47": [3.72, 9.59, 8.12], "O48": [9.84, 10.66, 5.18], "O49": [8.25, 8.24, 5.37], "O50": [3.53, -0.76, 4.85], "O51": [4.87, 6.08, 9.99], "O53": [4.18, 8.93, 5.91], "O62": [0.51, 0.39, 9.13], "O75": [5.61, -0.5, 2.19], "O77": [3.22, 2.0, 2.86], "O79": [2.11, 11.24, 1.54], "O83": [5.85, 8.81, 3.5], "O90": [2.94, 8.65, 3.0], "O93": [6.55, 11.01, 5.24], "O95": [6.47, 7.57, 7.95], "O97": [11.86, 8.62, 2.66], "O100": [9.85, 9.38, 10.54], "O101": [0.3, 10.41, 11.2], "Zn105": [4.26, 9.85, 3.92]}}, {"charge": "−1", "unpaired_electrons": 0, "lowest_of_the_charges_tried_at_fermi_levels": "above 0.44 eV", "formation_energy_in_r2scan_ev": 6.67, "correction_included_in_hse06_ev": 0.21, "bonds_of_the_added_Zn": "O at 1.99, O at 2.01, O at 2.03, O at 2.05 Å", "unpaired_electrons_tried_in_either_method": [0], "starts": {"HSE06": 2, "r²SCAN": 8}, "largest_force_ev_per_angstrom": 0.016, "relaxed_positions_of_atoms_that_moved_over_0.15_angstrom": {"La1": [8.2, 11.9, 6.65], "La2": [5.95, 0.0, 10.32], "La5": [10.14, 11.82, 10.41], "La19": [10.59, 9.93, 0.93], "La21": [5.61, 0.52, 4.33], "La26": [13.12, 10.52, 3.65], "O42": [6.53, 15.15, 3.57], "O48": [9.89, 10.63, 5.17], "O49": [8.25, 8.24, 5.31], "O50": [3.52, -0.74, 4.83], "O51": [4.86, 6.08, 9.97], "O52": [11.33, 11.55, 2.42], "O53": [4.21, 8.92, 5.75], "O62": [0.54, 0.44, 9.11], "O75": [5.64, -0.44, 2.18], "O77": [3.19, 2.03, 2.85], "O79": [2.11, 11.25, 1.51], "O83": [5.92, 8.9, 3.23], "O90": [2.94, 8.63, 2.93], "O93": [6.57, 10.94, 5.24], "O97": [11.93, 8.64, 2.6], "O100": [9.87, 9.34, 10.51], "O101": [0.28, 10.44, 11.18], "Zn105": [4.28, 9.78, 3.94]}}]}